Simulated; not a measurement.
{"formula": "YAlO3", "space_group": "Pnma", "property": "point defect", "of": {"defect": "Si on Al's site"}, "method": {"name": "r²SCAN supercell at one k-point, searched from several starting structures in PBEsol, relaxed in VASP, given its energies by single points in our DFT code, corrected for its size, and set against HSE06's band edges, with VASP's changes of energy in a larger supercell of 200 atoms", "program": "VASP 6.6.1 for the supercells' structures, with our DFT code for their energies, our DFT code for the band edges and the permittivity, and pydefect 0.10.1 for the correction", "known_error": "Twenty donors' levels were 0.15 eV from measured ones on average, but the seven deeper than 0.1 eV were 0.4 off and the worst 1.4; formation energies were 0.5 eV off for Schottky and Frenkel pairs, nearly all in halides, and a like calculation of neutral oxygen vacancies was 0.8 eV off; those tests had no larger supercell. All those tests but the oxygen vacancies' had VASP's energies for the supercells, and not our DFT code's. The cells weren't relaxed again in our DFT code, which would usually change the energies only slightly. A capture's relaxation and emission peak are more sensitive to that."}, "notes": ["Charges from +1 to −3 were calculated, in a supercell of 80 atoms whose images lie 10.4 Å apart. There, at one mean-value k-point, away from Γ, VASP relaxed 26 defect structures with PBEsol, and then, with r²SCAN, the best at each charge that the defect held. A relaxation stops, often at its first step in the second functional, once it is predicted to gain under 4 meV more in the first or 8 meV in the second, and that gain is counted. One that runs out of steps may have up to 50 meV left. The size correction (after Kumagai and Oba) uses a static permittivity of 16.2 to 17.6 by axis.", "The remaining notes are on the crystal's structure and ground state.", "The gap in r²SCAN is typically 20 to 30% too narrow, by our tests."], "caution": "Some of these results are doubtful; see the notes after them.", "values": {"host_band_gap_eV": 7.36, "stable_charges": [1, -3], "transition_levels": [{"charges": "+1/-3", "above_valence_band_eV": 6.57, "below_conduction_band_eV": 0.79}], "formation_energy_with_fermi_level_at_valence_band_top_eV": {"+1": -3.14, "-1": 10.48, "-2": 17.01, "-3": 23.13}, "formation_energy_with_fermi_level_in_mid_gap_eV": 0.54, "growth_for_these_energies": {"favours_the_defect": "most", "chemical_potentials_from_elements_at_0_K_eV": {"Si": 0.0, "Al": -1.1}, "in_equilibrium_with": ["elemental Si", "solid Y₃Al₅O₁₂ from the Materials Project", "solid Y₂SiO₅ from the Materials Project"]}, "capture_of_a_carrier": {"charge_before": -3, "captures": "hole", "zero_phonon_line_eV": 6.12, "relaxation_energy_eV": 1.18, "mean_phonon_energy_meV": 60, "huang_rhys_factor": null, "classical_barrier_to_nonradiative_capture_eV": null, "emission_peak_if_radiative_eV": 4.94, "emission_width_at_300_K_eV": 0.69}}, "structure": {"cell": {"a": 5.326, "b": 7.378, "c": 5.18}, "sites": [["Y", "4c", 0.0528, 0.25, 0.4879], ["Al", "4a", 0, 0, 0], ["O", "4c", 0.4783, 0.25, 0.584], ["O", "8d", 0.2066, 0.5443, 0.7063]], "relaxed_in": "r²SCAN", "starting_structure": "a calculated one from the Materials Project"}, "ground_state": {"method": "r²SCAN", "program": "our DFT code", "energy_above_hull_meV_per_atom": 0, "magnetic_order": "none"}, "notes_on_the_results": {"notes": ["Aligned by the mean electrostatic potential, HSE06's valence-band top lies 0.82 eV below r²SCAN's, and its conduction-band bottom 0.28 eV above r²SCAN's, whose gap is 6.27 eV with the supercell's settings. Unless it is said below, a deep level stays put while those edges move, so its depth changes by that edge's shift.", "The formation energies and levels are from single points in our DFT code with r²SCAN, at the same k-point, on the structures that VASP relaxed: the perfect cell's and the defect's at charges of +1, 0, −1, −2 and −3, and also as the trapped electron distorts it. The elements' energies are our DFT code's too, as the chemical potentials are. The structures, the spins, the orbitals that decide which states count, the changes in the larger supercell and the relaxation that follows a capture are VASP's. So are r²SCAN's own gap and band edges above, and the energy by which the perfect crystal traps a carrier, which therefore compares only roughly with the energies here.", "With r²SCAN, VASP also relaxed the states that are stable or nearly so in a larger supercell, of 200 atoms whose images lie 13.8 Å apart, and corrected them likewise. That changed their energies by −0.02 eV at +1, −0.03 eV at 0, −0.01 eV at 0 with the electron trapped, −0.15 eV at −1, −0.19 eV at −2 and −0.33 eV at −3. The results include those changes, while the structures, the relaxation that follows a capture and any other state's energy are the first cell's. Counting from the valence-band top, the first cell alone gave (+1/−3) at 6.65 eV.", "The level (+1/−3) takes more than one electron at once (negative U), and there the charge 0 lies 0.14 eV higher with its electron self-trapped (and its self-interaction taken out), −1 lies 0.49 eV higher and −2 lies 0.45 eV higher.", "At a charge of +1, it has 6 O at 1.82 Å, where Al had 6 O at 1.91 Å. At a charge of −3, it has 3 O at 1.80 to 1.98 Å, where Al had 6 O at 1.91 Å (of which 3 O are now 2.86 to 3.08 Å away), and lies 1.2 Å off the site, and one O atom has moved 0.9 Å away from the defect's site.", "At a charge of −1 it or the atoms near it can rearrange, but the best such structure that was found misses being stable by 0.49 eV where it comes nearest: it has 3 O at 1.77 to 1.80 Å, where Al had 6 O at 1.91 Å (of which 3 O are now 2.32 to 2.42 Å away).", "At a charge of −3 the defect can capture a hole from the valence-band top, which frees 6.12 eV. The atoms then move, by 2.4 amu^½ Å in mass-weighted distance, and give 1.18 eV to phonons, so the emission peaks at 4.94 eV. Of that relaxation, 0.44 eV is the correction for the cell's size, mostly for the ions' polarisation beyond it. The motion and its forces are only those within the cell. By the forces that set off that motion, the phonons' mean energy is 60 meV. That makes the band 0.63 eV wide at half its height in the cold, and 0.69 eV at 300 K. The classical barrier to capture and the Huang–Rhys factor are too sensitive to the small forces that were left on the initial structure to be given. Any error in HSE06's gap passes into these energies. This capture is at the level (−2/−3), 6.12 eV above the valence-band top and 1.24 eV below the conduction-band bottom. That isn't among the levels above, since the state at a charge of −2 misses being stable by 0.45 eV where it comes nearest. In that state, with one unpaired electron and 60% of the atoms' spin on one Y and one Si, it has 3 O at 1.77 to 1.90 Å, where Al had 6 O at 1.91 Å (of which 3 O are now 2.72 to 2.89 Å away), and lies 1.0 Å off the site, and one O atom has moved 0.7 Å away from the defect's site. Stiff modes rule the phonons' mean energy, so a Huang–Rhys factor made from it would be a lower bound. The hole is taken from its band's edge, though by this method it first traps itself in this crystal, by 0.49 eV, which would lower the zero-phonon line by as much. In our tests in GaN, this method's emission peaks were 0.15 to 0.9 eV too low.", "With the Fermi level at the valence-band top, the formation energy is 3.57 eV at a charge of 0. By these runs that charge is never stable.", "O₂ is taken as no richer than at 1000 K and 1 bar, and all else is at 0 K. With the Fermi level less than 3.14 eV above the valence-band top its energy is below zero, so it would form until it had pushed the Fermi level back.", "Only the nearest neighbours are listed, so longer bonds may be left out. HSE06 often makes so wide a gap too narrow, by a few tenths of an eV or, in the widest, by over 2 eV, so levels may lie further from one edge or both than is given, and one just inside the true gap may be missed. The edges' error also passes into the formation energies of charged states, and of those with a shallow or localised carrier."]}, "run_times": {"this_property": ["Our DFT code, r²SCAN single point, 8 runs: from 7 s (20 atoms, 54 k-points) to 58 s (80 atoms, 1 k-point, spin-polarised, charged cell) on 4 vCPUs (Intel Xeon), summing to 4.2 min.", "Our DFT code, HSE06 single point with band energies (20 atoms, 24 k-points, bands at 6 k-points): 25 s on 16 vCPUs (Intel Xeon 6975P-C).", "Our DFT code, r²SCAN single point with band energies (20 atoms, 96 k-points, bands at 4 k-points): 18 s on 4 vCPUs (Intel Xeon Platinum 8488C).", "Our DFT code, r²SCAN DFPT Γ-point phonons, permittivity and Born charges with their ground state (20 atoms, 54 k-points, further k-points of its own for the field's response): 4 s on one H100 GPU.", "pydefect, finite-size charge corrections, 43 runs: 1 to 4 s each on 4 vCPUs, summing to 1.7 min.", "Our DFT code, r²SCAN single point with band energies (20 atoms, 96 k-points, bands at 14 k-points): 22 s on 4 vCPUs (Intel Xeon).", "Its runs, timed or not, include those on the perfect crystal, and any on an element, but not those behind its hull of competing phases."]}}